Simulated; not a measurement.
{"formula": "Ta6VAl", "space_group": "Pm-3", "property": "Bader charges", "method": {"name": "r²SCAN, with Bader's analysis of the density", "program": "our DFT code", "known_error": "In our tests on over 100 crystals, our DFT code's and VASP's mean charges of an element differed by 0.01 e in the median, and by about 0.3 e at most, in perchlorates, where our DFT code's match a calculation with all the electrons."}, "notes": ["A Bader charge is not an oxidation state: in a salt it's usually smaller, and in an alloy it also counts how the atoms share the space.", "Our own script averages the atoms' charges, and gives any maximum of the density on a bond between two like atoms of a non-metal or metalloid to those atoms.", "Electrons between the atoms, as in an electride, count as an atom's unless the density has a maximum there.", "The values leave out spin–orbit coupling.", "The remaining notes are on the crystal's structure and ground state.", "r²SCAN can give a metal moments that are too large, or that the real one lacks, and can choose the wrong order."], "structure": {"cell": {"a": 5.17}, "sites": [["Ta", "6f", 0.247, 0, 0.5], ["V", "1a", 0, 0, 0], ["Al", "1b", 0.5, 0.5, 0.5]], "relaxed_in": "r²SCAN", "starting_structure": "a calculated one from the Alexandria database"}, "values": {"mean_charges_e": {"Ta": -0.05, "V": 0.36, "Al": -0.08}, "mean_basin_volumes_Å3": {"Ta": 18.5, "V": 12.9, "Al": 14.3}}, "ground_state": {"method": "r²SCAN", "program": "our DFT code", "energy_above_hull_meV_per_atom": 57, "magnetic_order": "ferromagnetic"}, "run_times": {"this_property": ["Our DFT code, r²SCAN single point with Bader charges (8 atoms, 1,024 k-points, spin-polarised): 64 s on 4 vCPUs (AMD EPYC)."]}}